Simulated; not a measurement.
{"formula": "Mg3CoCl8", "space_group": "R-3m", "property": "magnetic ground state among collinear orders", "method": {"name": "r²SCAN+U+rVV10 (U = 2.3 eV on Co)", "program": "dft", "known_error": "On oxides and halides with a U in our tests, it told rightly whether a magnet has a net moment or is an antiferromagnet in 158 of 184, missed measured ordered moments by 0.3 μB on average, and gave an order to 10 of 11 that really have none. Its competing phases and elements may have used any of our builds. Put on one zero, their energies agreed within 0.13 meV per atom in nine of ten, but about one magnetic run in fifty ended in another state."}, "notes": ["The moments are spins alone, and a site's is that within a sphere whose radius is about 0.4 of its atom's shortest bond.", "A label such as Cl2 counts that element's sites, in the structure's order.", "In our tests on five chlorides and bromides, the gap in r²SCAN with a U was up to 1.5 eV too narrow."], "caution": "Some of these results are doubtful; see the notes after them.", "structure": {"cell": {"a": 7.209, "c": 17.446}, "sites": [["Mg", "9d", 0.5, 0, 0.5], ["Co", "3b", 0, 0, 0.5], ["Cl", "6c", 0, 0, 0.2452], ["Cl", "18h", 0.1647, 0.8353, 0.5777]], "relaxed_in": "r²SCAN+U+rVV10 (U = 2.3 eV on Co)", "starting_structure": "a calculated one from the Alexandria database"}, "values": {"magnetic_order": "antiferromagnetic", "kind_of_order_is_decided_in_this_method": true, "net_moment_μB_per_formula_unit": 0.0, "site_moments_μB": {"Co": [2.68, -2.68], "Cl2": [0.03, -0.03]}, "list_of_orders": [{"order": "the ground state's order (spins opposed in 2/3 of the Co–Co pairs at 7.15 Å)", "energy_meV_per_magnetic_atom": -1.7}, {"order": "spins opposed in 1/3 of the Co–Co pairs at 7.15 Å", "energy_meV_per_magnetic_atom": -1.4}, {"order": "spins opposed in all of the Co–Co pairs at 7.15 Å", "energy_meV_per_magnetic_atom": -0.8}, {"order": "parallel spins", "energy_meV_per_magnetic_atom": 0}]}, "ground_state": {"method": "r²SCAN+U+rVV10", "program": "dft", "energy_above_hull_meV_per_atom": 2}, "notes_on_the_results": {"notes": ["By their coarse meshes of k-points, the list's energies can be several meV off.", "The crystal's relaxation began in space group C2/m with 12 atoms in the primitive cell, and ended within 0.03 Å of the higher symmetry of space group R-3m.", "Spins are opposed in 2/3 of the Co–Co pairs at 7.15 Å and in 2/3 at 7.21 Å. The spins form alternating (012) layers, 5.1 Å apart. With its spins parallel, the net moment is 3.00 μB per formula unit, which counts the spin outside the spheres too. The spins lie 7.2 Å or more apart and hardly couple, so they would be paramagnetic at all but the lowest temperatures.", "This is the lowest state found from nine collinear starts. The list's distances and energies, per Co, are from rougher runs with fewer k-points, on the structure relaxed from parallel spins. With the two compared states relaxed and with the full k-points, this state lies 1.7 meV per Co below parallel spins. The list leaves out the state without moments, which lies at +2442.", "The electrons with a U may settle in several states, and this is the lowest that a search found in this cell."]}}